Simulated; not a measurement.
{"material": "amorphous Y₀.₆Zn₀.₄O₁.₃ on GaN", "family": "amorphous insulators on GaN and silicon carbide", "design": {"channel": "GaN", "host": "Y", "guest": "Zn", "share": 0.4, "nitrogen": 0}, "what": "one cell of amorphous Y₀.₆Zn₀.₄O₁.₃", "formula": "Y28Zn19O61", "method": "Quenched from the melt with the learned potential PET-MAD, which also gave the vibrations, and relaxed with its cell in r²SCAN (our DFT code). The gap with vibrations is from one snapshot, so its difference from the gap at rest is noisy. A gap is at Γ. It passes over one filled level for every 20 anions, and up to as many empty ones that are spread over fewer than ten atoms. The optical permittivity is from r²SCAN in VASP.", "check_against_measurements": {"summary": "Barriers for holes were compared with 18 photoemission values from three groups, mostly of simple oxides on GaN. A change of insulator within one group's values was 0.63 eV off, against 1.03 eV for predicting no change, but among the metal oxides alone it was hardly better than predicting no change. Barriers for electrons failed the same check (1.6 eV off, no better than no change), and oxynitrides, the interface's own dipole and the other properties are unchecked.", "properties": {"barrier for holes": {"bar": "missed, with an error in a change of 0.63 eV, where 0.5 was allowed and predicting no change gives 1.03", "least_change_taken_as_resolved": "0.65 eV"}}, "failed": {"barrier for electrons": "an error in a change of 1.63 eV, against a bar of 0.50 and 1.60 for predicting no change"}}, "known_limit": "Against 12 measured cases on GaN and SiC, ten of this method's conduction edges were within about 0.8 eV, as often high as low. MgO's was about 3 eV too low, and that of an oxide of Al and Ti 1.5 eV too high. So a change in the barrier for electrons between insulators was no better than predicting none.", "caveats": ["By our own rule, a cell is partly crystallised if its cations' strongest Bragg peak is over half a perfect crystal's. Glassy ones have 0.15 to 0.4 of it, and some lie between.", "The hybrid's gaps of these glasses can miss those of real films by about 2 eV either way. Silica's is 9.9 eV against a measured 8.9 (Afanas'ev and Stesmans, 2000), and MgO's barriers on GaN are 2.3 eV for holes and 0.1 for electrons, against a measured 1.2 and 2.8 (Supardan and colleagues, 2019)."], "quench_ps": 13.8, "partly_crystallised": false, "density_g_cm3": 4.963, "optical_permittivity_zz": 3.75, "gap_ev": {"r2scan": 2.986, "hse06": 4.094, "dielectric_dependent_pbe0": 4.981, "dielectric_dependent_pbe0_with_vibrations": 4.712}, "cations": {"Y": {"anions_around": 6.321, "median_bond_angstrom": 2.296}, "Zn": {"anions_around": 3.737, "median_bond_angstrom": 1.962}}, "largest_force_left_ev_angstrom": 0.026, "structure_from_learned_potential": {"lattice_angstrom": [[11.663, 0.0, 0.0], [0.0, 11.663, 0.0], [0.0, 0.0, 11.663]], "sites_fractional": [["O", 0.7653, 0.7426, 0.9739], ["Y", 0.2811, 0.7982, 0.9261], ["O", 0.4205, 0.4505, 0.3626], ["O", 0.8452, 0.386, 0.0073], ["Y", 0.3019, 0.49, 0.225], ["Y", 0.9494, 0.7571, 0.0609], ["O", 0.3021, 0.244, 0.8919], ["Zn", 0.7875, 0.2439, 0.0581], ["Y", 0.3998, 0.6707, 0.7175], ["O", 0.3032, 0.6438, 0.5538], ["O", 0.234, 0.6425, 0.3139], ["Zn", 0.865, 0.0024, 0.14], ["Y", 0.5912, 0.8788, 0.3131], ["Zn", 0.7218, 0.4324, 0.1935], ["O", 0.7431, 0.8447, 0.4485], ["O", 0.6197, 0.3097, 0.7332], ["Y", 0.8588, 0.8894, 0.6263], ["Y", 0.6882, 0.1329, 0.7249], ["O", 0.3805, 0.1764, 0.4162], ["O", 0.8518, 0.5136, 0.7801], ["O", 0.4228, 0.9541, 0.3623], ["O", 0.5289, 0.1043, 0.614], ["O", 0.4923, 0.7251, 0.4034], ["O", 0.0922, 0.3884, 0.9695], ["O", 0.1088, 0.2627, 0.7464], ["Y", 0.1249, 0.6899, 0.6006], ["Zn", 0.7, 0.8061, 0.1074], ["O", 0.9689, 0.0707, 0.2478], ["O", 0.9705, 0.728, 0.7005], ["O", 0.8547, 0.4852, 0.2715], ["O", 0.58, 0.9103, 0.1288], ["O", 0.0057, 0.7312, 0.4428], ["O", 0.6293, 0.5147, 0.0862], ["Y", 0.8263, 0.065, 0.3923], ["Zn", 0.5784, 0.467, 0.7319], ["Zn", 0.1697, 0.735, 0.1971], ["Zn", 0.0768, 0.6018, 0.3578], ["O", 0.7692, 0.9556, 0.7887], ["O", 0.0598, 0.4811, 0.461], ["O", 0.2778, 0.9865, 0.9794], ["Zn", 0.5919, 0.1634, 0.2123], ["O", 0.1432, 0.7868, 0.0503], ["Y", 0.1396, 0.378, 0.5983], ["Zn", 0.2795, 0.1459, 0.5507], ["O", 0.2997, 0.0486, 0.686], ["O", 0.3247, 0.4186, 0.0533], ["O", 0.865, 0.1937, 0.7893], ["O", 0.4064, 0.6213, 0.1409], ["Y", 0.4699, 0.0074, 0.0014], ["Y", 0.9703, 0.1599, 0.6107], ["O", 0.6401, 0.065, 0.3433], ["Zn", 0.0685, 0.8927, 0.4058], ["Y", 0.8444, 0.7013, 0.3388], ["Y", 0.9517, 0.3527, 0.8231], ["O", 0.4663, 0.835, 0.9057], ["O", 0.708, 0.2714, 0.201], ["Y", 0.4409, 0.2469, 0.7557], ["Zn", 0.4275, 0.5736, 0.4696], ["O", 0.795, 0.0776, 0.5815], ["Y", 0.2419, 0.4376, 0.8643], ["O", 0.1896, 0.8601, 0.5255], ["O", 0.7405, 0.7474, 0.6833], ["Y", 0.1303, 0.9885, 0.112], ["Zn", 0.5162, 0.0818, 0.4563], ["O", 0.5117, 0.8194, 0.6686], ["O", 0.0383, 0.0103, 0.7356], ["O", 0.7835, 0.0894, 0.0275], ["Y", 0.4653, 0.5318, 0.9797], ["Y", 0.7584, 0.5535, 0.9401], ["O", 0.4511, 0.1331, 0.1447], ["O", 0.2317, 0.787, 0.7466], ["Y", 0.316, 0.803, 0.4042], ["O", 0.5271, 0.5674, 0.6081], ["O", 0.7874, 0.5881, 0.4969], ["O", 0.1241, 0.5228, 0.7318], ["Y", 0.186, 0.1132, 0.8347], ["Y", 0.9898, 0.4661, 0.1138], ["Zn", 0.355, 0.0854, 0.2737], ["Y", 0.6433, 0.8076, 0.8303], ["Y", 0.9087, 0.0412, 0.8891], ["Y", 0.6304, 0.7124, 0.5407], ["O", 0.8421, 0.8473, 0.203], ["O", 0.9687, 0.985, 0.4917], ["O", 0.1318, 0.2046, 0.4993], ["Zn", 0.5486, 0.6276, 0.204], ["Y", 0.213, 0.2619, 0.0655], ["O", 0.5261, 0.0809, 0.8376], ["O", 0.1296, 0.3712, 0.2152], ["Y", 0.8802, 0.4187, 0.4583], ["O", 0.0824, 0.1359, 0.9881], ["O", 0.3197, 0.6164, 0.8888], ["O", 0.4273, 0.4311, 0.8138], ["O", 0.3277, 0.3141, 0.61], ["Y", 0.072, 0.2113, 0.3212], ["Zn", 0.4594, 0.9766, 0.7025], ["O", 0.9571, 0.5944, 0.9725], ["O", 0.0089, 0.6446, 0.2073], ["O", 0.2087, 0.1344, 0.2106], ["Zn", 0.8406, 0.6159, 0.6527], ["O", 0.5963, 0.6035, 0.8464], ["O", 0.1762, 0.8828, 0.2787], ["Zn", 0.1738, 0.9282, 0.6722], ["Zn", 0.0033, 0.6099, 0.8162], ["Zn", 0.3969, 0.3311, 0.4633], ["O", 0.905, 0.2347, 0.4164], ["O", 0.6748, 0.7049, 0.2504], ["O", 0.9729, 0.9323, 0.022], ["O", 0.9468, 0.3519, 0.6208]]}, "structure_after_r2scan": {"lattice_angstrom": [[11.621, 0.348, -0.32], [0.348, 11.682, 0.22], [-0.32, 0.22, 11.625]], "sites_fractional": [["O", 0.7541, 0.7558, 0.9779], ["Y", 0.293, 0.7769, 0.9493], ["O", 0.4328, 0.45, 0.3706], ["O", 0.844, 0.3884, 0.9919], ["Y", 0.3126, 0.4889, 0.2228], ["Y", 0.9386, 0.7635, 0.0658], ["O", 0.3455, 0.1886, 0.9122], ["Zn", 0.7566, 0.2539, 0.0075], ["Y", 0.4184, 0.6747, 0.7353], ["O", 0.3136, 0.6513, 0.5621], ["O", 0.2358, 0.6321, 0.3196], ["Zn", 0.853, 0.0243, 0.13], ["Y", 0.5791, 0.8851, 0.3146], ["Zn", 0.7436, 0.4029, 0.1698], ["O", 0.7332, 0.8514, 0.454], ["O", 0.6201, 0.2945, 0.7641], ["Y", 0.8535, 0.8883, 0.6265], ["Y", 0.6964, 0.1263, 0.7301], ["O", 0.3698, 0.1822, 0.4136], ["O", 0.8641, 0.5182, 0.7779], ["O", 0.4139, 0.954, 0.3737], ["O", 0.5297, 0.1157, 0.6134], ["O", 0.4933, 0.7243, 0.4034], ["O", 0.0988, 0.3899, 0.971], ["O", 0.1412, 0.2852, 0.7675], ["Y", 0.1386, 0.7024, 0.6189], ["Zn", 0.6911, 0.824, 0.1085], ["O", 0.933, 0.1045, 0.2461], ["O", 0.9739, 0.736, 0.7006], ["O", 0.8876, 0.4022, 0.2534], ["O", 0.5683, 0.9325, 0.131], ["O", 0.0202, 0.7266, 0.4505], ["O", 0.6548, 0.5278, 0.086], ["Y", 0.8132, 0.0713, 0.387], ["Zn", 0.5716, 0.4505, 0.7394], ["Zn", 0.1552, 0.7289, 0.2068], ["Zn", 0.0807, 0.5938, 0.367], ["O", 0.7904, 0.9548, 0.7882], ["O", 0.0542, 0.4523, 0.437], ["O", 0.2706, 0.9671, 0.9867], ["Zn", 0.5632, 0.1685, 0.1936], ["O", 0.1381, 0.7737, 0.0533], ["Y", 0.1388, 0.3774, 0.5983], ["Zn", 0.2737, 0.1489, 0.5434], ["O", 0.305, 0.056, 0.6863], ["O", 0.3361, 0.4036, 0.0565], ["O", 0.876, 0.1958, 0.7772], ["O", 0.4176, 0.6109, 0.1318], ["Y", 0.4515, 0.0147, 0.9909], ["Y", 0.9607, 0.1591, 0.6035], ["O", 0.6223, 0.0784, 0.3338], ["Zn", 0.069, 0.8956, 0.411], ["Y", 0.8472, 0.7346, 0.3498], ["Y", 0.9598, 0.3506, 0.8242], ["O", 0.468, 0.8263, 0.911], ["O", 0.6445, 0.284, 0.1245], ["Y", 0.4403, 0.2336, 0.7571], ["Zn", 0.4325, 0.5716, 0.4764], ["O", 0.788, 0.0772, 0.5798], ["Y", 0.2424, 0.4397, 0.8669], ["O", 0.196, 0.8706, 0.5319], ["O", 0.7392, 0.7484, 0.6954], ["Y", 0.1335, 0.9857, 0.1134], ["Zn", 0.5167, 0.0941, 0.4552], ["O", 0.512, 0.8225, 0.6647], ["O", 0.0537, 0.0194, 0.7366], ["O", 0.7806, 0.0989, 0.9906], ["Y", 0.4807, 0.4984, 0.9874], ["Y", 0.7594, 0.5679, 0.928], ["O", 0.4096, 0.137, 0.1455], ["O", 0.2424, 0.7883, 0.7615], ["Y", 0.3148, 0.8002, 0.4131], ["O", 0.5391, 0.563, 0.6143], ["O", 0.7952, 0.5984, 0.4902], ["O", 0.1274, 0.5321, 0.7259], ["Y", 0.1951, 0.1127, 0.8392], ["Y", 0.9977, 0.4642, 0.1097], ["Zn", 0.3352, 0.0831, 0.2845], ["Y", 0.6411, 0.8434, 0.83], ["Y", 0.9289, 0.0436, 0.8851], ["Y", 0.6296, 0.7102, 0.5471], ["O", 0.8316, 0.8712, 0.207], ["O", 0.9564, 0.9761, 0.4876], ["O", 0.1185, 0.205, 0.5006], ["Zn", 0.5655, 0.6305, 0.1904], ["Y", 0.2338, 0.2508, 0.0792], ["O", 0.5502, 0.0366, 0.8296], ["O", 0.1506, 0.3752, 0.2107], ["Y", 0.8758, 0.4199, 0.4543], ["O", 0.0866, 0.1361, 0.982], ["O", 0.3328, 0.6027, 0.8924], ["O", 0.4224, 0.4082, 0.8195], ["O", 0.3266, 0.3107, 0.6062], ["Y", 0.0441, 0.2366, 0.3158], ["Zn", 0.4603, 0.9795, 0.6852], ["O", 0.956, 0.6058, 0.9743], ["O", 0.9866, 0.6438, 0.218], ["O", 0.1812, 0.1312, 0.2225], ["Zn", 0.8518, 0.6243, 0.6489], ["O", 0.5839, 0.5838, 0.8462], ["O", 0.1664, 0.8763, 0.2821], ["Zn", 0.1889, 0.9341, 0.6789], ["Zn", 0.0063, 0.612, 0.8203], ["Zn", 0.3956, 0.3312, 0.4652], ["O", 0.8838, 0.234, 0.4314], ["O", 0.6759, 0.7188, 0.2517], ["O", 0.9707, 0.9394, 0.038], ["O", 0.9531, 0.3538, 0.6216]]}, "run_times": ["r²SCAN and HSE06 on the channel's crystal in our DFT code (4 atoms): 11 s on 16 vCPUs (Intel Xeon).", "melt, quench and vibrations of the glass with PET-MAD, 6 runs (108 atoms): 1,004 to 2,085 s each on 4 vCPUs (AMD EPYC, Intel Xeon).", "r²SCAN relaxation of the glass in our DFT code, 6 runs (108 atoms): 96 to 757 s each on 16 vCPUs (AMD EPYC, Intel Xeon).", "levels of the glass in our DFT code, once with HSE06 and twice with dielectric-dependent PBE0, 6 runs (108 atoms): 250 to 491 s each on 16 vCPUs (AMD EPYC, Intel Xeon).", "melt and quench of the insulator on the channel with PET-MAD, 10 runs (292 atoms): 1,093 to 6,778 s each on 16 vCPUs (AMD EPYC, Intel Xeon).", "r²SCAN relaxation of the stack in our DFT code, 10 runs (382 atoms): 289 to 1,125 s each on 16 vCPUs (AMD EPYC, Intel Xeon)."]}